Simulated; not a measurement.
{"formula": "SrHfO3", "space_group": "Pnma", "property": "relaxed structure and ground state", "method": {"name": "PBE", "program": "dft", "in_general": "The crystal is relaxed with density functional theory in a plane-wave PAW code, using PBE, a GGA functional, with spin. DFT starts from a learned potential's guess (PET-MAD or PET-OMat) where that lies near the starting structure, and from the starting structure too where the guess goes far. A few collinear magnetic orders are tried wherever a moment survives, and the relaxation keeps the starting symmetry unless such an order lowers it. All this is at 0 K, for perfectly ordered crystals, without zero-point energy, spin–orbit coupling, a Hubbard U or long-range dispersion forces."}, "values": {"volume_Å3_per_atom": 13.95, "density_g_per_cm3": 7.48, "formation_energy_eV_per_atom": -3.33, "band_gap_eV": 4.22, "least_direct_gap_eV": 4.22, "magnetic_order": "none"}, "structure": {"cell": {"a": 5.847, "b": 8.223, "c": 5.805}, "sites": [["Sr", "4c", 0.0278, 0.25, 0.4938], ["Hf", "4a", 0, 0, 0], ["O", "4c", 0.4833, 0.25, 0.5714], ["O", "8d", 0.2171, 0.5376, 0.7169]], "relaxed_in": "PBE", "starting_structure": "a calculated one from the Materials Project", "before_relaxation": {"space_group": "Pnma", "cell": {"a": 5.777, "b": 8.141, "c": 5.761}, "sites": [["Sr", "4c", 0.0244, 0.25, 0.4948], ["Hf", "4a", 0, 0, 0], ["O", "4c", 0.4866, 0.25, 0.5663], ["O", "8d", 0.2193, 0.5348, 0.7193]]}}, "notes_on_the_results": {"notes": ["Relaxed SrHfO₃: space group Pnma, 20 atoms in the primitive cell, 13.95 Å³ per atom, 7.48 g/cm³", "Neighbours: Sr has 10 O at 2.54 to 3.29 Å [2 more O at 3.42 Å]. Hf has 6 O at 2.10 Å [HfO₆ octahedron]. O1 has 2 Hf at 2.10 Å (157° apart) and 4 Sr (2 at 2.54 to 2.70 and 2 at 3.21 to 3.29 Å). O2 has 2 Hf at 2.10 Å (157° apart) and 3 Sr (1 at 2.57, 1 at 2.80 and 1 at 2.91 Å). The shortest Sr–Hf distance is 3.44 Å.", "Formation energy: −3.330 eV per atom, from fcc Sr (space group Fm-3m), hcp Hf (space group P6_3/mmc) and O₂ molecules.", "Magnetism: no moments survive from a start with parallel spins.", "Band gap (PBE): 4.22 eV, direct, at Γ."]}, "run_times": {"this_calculation": ["PBE single point, 2 runs (20 atoms): 11 s (36 k-points, spin-polarised) and 21 s (150 k-points) on 4 vCPUs (AMD EPYC).", "PBE relaxation (20 atoms, 36 k-points, 6 steps): 11 s on 4 vCPUs (AMD EPYC).", "PBE single point with band energies (20 atoms, 36 k-points, bands at 72 k-points): 13 s on 16 vCPUs (Intel Xeon).", "PBE single point with band energies (20 atoms, 36 k-points, bands at 15 k-points): 10 s on 4 vCPUs (AMD EPYC).", "Together these used 7.0 vCPU-minutes."]}}